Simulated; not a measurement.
{"formula": "KLiMoO4", "space_group": "Cc", "property": "refractive index and optical absorption", "method": {"name": "r²SCAN by independent particles, moved to HSE06's gap, without excitons, local fields, phonons or spin–orbit coupling", "program": "dft", "known_error": "In our tests on 54 crystals with direct gaps over 1.2 eV, it missed the refractive index measured below the gap by 3% on average, while Abbe numbers were about a quarter too high, and absorption near the edge was often only half the measured."}, "notes": ["The onsets share the error of HSE06's gap. In our tests on 35 oxides of early transition metals to which it gave over 4 eV, HSE06's gap was always wider than the measured one, mostly an edge of absorption, by 1.0 eV on average.", "Coordinates of k are in the reciprocal axes of the conventional cell.", "The remaining notes are on the crystal's structure and ground state.", "In a wide-gap oxide of Ti, V, Nb, Ta, Mo or W, the gap in r²SCAN is typically 0 to 15% below the measured edge of absorption, by our tests."], "values": {"refractive_index_at_long_wavelengths": 1.74, "electronic_permittivity": 3.01, "refractive_index_at_589_nm": 1.77, "birefringence_at_long_wavelengths": 0.005, "birefringence_at_589_nm": 0.005, "abbe_number": 34, "onset_of_direct_absorption_at_1_per_μm_eV": 6.15, "onset_above_band_gap_eV": 0.0, "onset_of_direct_absorption_at_10_per_μm_eV": 6.2, "direct_absorption_at_589_nm_per_μm": 0, "efficiency_of_an_ideal_solar_cell_0.5_μm_thick_by_direct_absorption_percent": 0.0}, "structure": {"cell": {"a": 9.404, "b": 5.518, "c": 9.803, "beta": 111.67}, "sites": [["K", "4a", 0, 0.2116, 0], ["Li", "4a", 0.1203, 0.2381, 0.3702], ["Mo", "4a", 0.2455, 0.2484, 0.7469], ["O", "4a", 0.101, 0.0693, 0.7721], ["O", "4a", 0.2079, 0.4418, 0.2663], ["O", "4a", 0.2482, 0.1939, 0.5704], ["O", "4a", 0.4262, 0.1743, 0.8803]], "relaxed_in": "r²SCAN", "starting_structure": "a calculated one from the Open Quantum Materials Database"}, "ground_state": {"method": "r²SCAN", "program": "dft", "energy_above_hull_meV_per_atom": 0, "magnetic_order": "none"}, "notes_on_the_results": {"notes": ["Every transition is moved up by 1.11 eV, which makes the least direct gap 6.15 eV, as in HSE06. That is also its band gap, to within 0.02 eV.", "The transition across r²SCAN's least direct gap, at the zone-boundary point k = (1, 0, 0), is weak: its Kane energy 2|p|²/m is 0.79 eV, as a mean over polarisations. The first transition at that point whose mean Kane energy is 1 eV or more lies 0.19 eV higher. But absorption is strong just above that gap, so the transition across the least direct gap doesn't describe the edge.", "The polarisations' onsets lie close together: their spread, from where one reaches 1 per μm to where all do, is 0.04 eV.", "Up to 13 eV, the mean ε₂, smoothed by 0.1 eV, has peaks of 8.5 at 6.5 eV, 4.5 at 8.4 eV, 5.6 at 9.8 eV and 3.3 at 11.2 eV."]}, "run_times": {"this_property": ["HSE06 single point with band energies (14 atoms, 24 k-points, bands at 5 k-points): 14 s on 16 vCPUs (AMD EPYC).", "r²SCAN single point with independent-particle optics (14 atoms, 75 k-points, 109 bands, k·p interpolation between the k-points): 62 s on 4 vCPUs (Intel Xeon).", "r²SCAN single point with independent-particle optics (14 atoms, 75 k-points, 1 k-point for the optics, 40 empty bands): 28 s on 4 vCPUs (Intel Xeon).", "Together these used 9.7 vCPU-minutes."]}}